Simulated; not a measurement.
{"formula": "Ca2Au3ZnAl4", "space_group": "P-4m2", "property": "electric field gradients and quadrupole couplings", "method": {"name": "r²SCAN", "program": "dft", "known_error": "In our tests on 74 crystals, 83 quadrupole couplings of various elements lay typically 10% from the measured ones, and within 25% four times in five, though small ones can be far off."}, "notes": ["Spin–orbit coupling is left out, which can move the gradients at and beside Au. In our tests it moved some heavy elements' by next to nothing, and Bi's in Bi₂Se₃ by over half."], "caution": "Some of these results are doubtful; see the notes after them.", "structure": {"cell": {"a": 4.303, "c": 10.723}, "sites": [["Ca", "2g", 0, 0.5, 0.2472], ["Au", "1a", 0, 0, 0], ["Au", "2g", 0, 0.5, 0.6334], ["Zn", "1b", 0.5, 0.5, 0], ["Al", "1c", 0.5, 0.5, 0.5], ["Al", "1d", 0, 0, 0.5], ["Al", "2g", 0, 0.5, 0.8678]], "relaxed_in": "r²SCAN", "starting_structure": "a calculated one from the Alexandria database"}, "values": {"sites": null}, "ground_state": {"method": "r²SCAN", "program": "dft", "energy_above_hull_meV_per_atom": 20, "magnetic_order": "none"}, "notes_on_the_results": {"notes": ["The gradients are for atoms at rest. Vzz is the tensor's principal value of largest size, in 10²¹ V/m², and η its asymmetry. C_Q is the size of eQVzz/h, for ¹⁹⁷Au, which has spin 3/2 and Q = +547 mb (Stone, IAEA, INDC(NDS)-0833, 2021). A site's number counts its element's sites in the structure's order. None is given as a value, since a gradient at Au didn't settle.", "At Au1, Vzz = −4.66 along c and η = 0, so ¹⁹⁷Au has C_Q = 61.7 MHz and its NQR line at 30.8 MHz. A coarser mesh of k-points changes it by 6%.", "The gradient at Au2 didn't settle, since its Vzz of about −1.43 changes by 0.52 on a coarser mesh of k-points.", "By Löwdin's projections, Au1's d orbitals hold 9.61 electrons, and dxy + dx²−y² − (dxz + dyz)/2 − dz² is +0.01, with z along the axis of Vzz. These counts move charge from anions to cations, so they compare only between sites with like neighbours, and to about 0.03 electron. A positive imbalance makes Vzz more positive, but uneven p orbitals, which aren't counted, often outweigh it.", "Vzz at other sites: Ca +1.22, Zn −2.18, Al1 −0.16, Al2 −0.15, Al3 +0.44.", "At another element's site that isn't called unsure, a coarser mesh of k-points may change the gradient by up to a quarter, or by 0.04 × 10²¹ V/m² where it is small."]}, "run_times": {"this_property": ["r²SCAN single point with electric field gradients, 2 runs (10 atoms, 800 eV cutoff): 44 s (968 k-points) and 59 s (1,960 k-points) on 16 vCPUs (AMD EPYC).", "r²SCAN single point (10 atoms, 432 k-points): 23 s on 4 vCPUs (AMD EPYC).", "Together these used 29 vCPU-minutes."]}}